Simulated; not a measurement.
{"stack_from_the_bottom_up": "Ir2Si-terminated IrSi(101) | 4 atomic planes of Ru(0001) | Ir2Si-terminated IrSi(101)", "subject": "The electrical resistance and the adhesion of a thin crystalline layer between two conductors, as at the floor of a via in a chip's wiring.", "series": ["Conductors on both sides of 4 atomic planes of Ru(0001) (what changes is the conductor, and with it the match of the lattices)", "Liners between two crystals of Ir2Si-terminated IrSi(101) (what changes is the liner, which is one sheet, a film of about 1 nm, or a few such films)"], "method": {"structure": "Plane-wave PAW r²SCAN in our DFT code, at 0 K, with a smooth cutoff centred on 570 eV and no spin–orbit coupling. The slab has 192 atoms and 80 Å², with vacuum beyond it and a dipole correction. Its crystals share one plane lattice, at which each bulk was relaxed along the normal. Each lead's outer planes keep that bulk's spacing, and the upper ones move as one block. The rest was relaxed with 12 k-points in the plane and 0.2 eV of Gaussian smearing, without spin.", "search": "The learned potentials PET-MAD-XS and PET-MAD proposed forms, in 1,170 relaxations and short anneals. Those varied each crystal's translation and twin, and the number of each lead's atoms at its face (by whole formula units), which come from or go to its bulk. The first, independent searches ended 0.00 and 0.03 J/m² over PET-MAD's lowest, and others went on from their forms, so a lower one may well exist. r²SCAN relaxed 7 forms, and the lowest that kept both leads' crystals whole is given, whose start PET-MAD had put 0.01 J/m² over its own. The faces, their terminations and orientation, and the repeat were chosen, and not searched. The interfaces were kept sharp, so mixing and reaction weren't tried.", "resistance": "Landauer transmission at zero bias between two semi-infinite perfect crystals, from plane-wave PAW DFT in our DFT code, in r²SCAN, PBEsol, LAK (the meta-GGA of Lebeda, Aschebrock and Kümmel) and PBEsol+SOC (with spin–orbit coupling), all on one structure. The junction's potential comes from a slab of 300 atoms, with about 15 Å or more of each crystal, k-points that span 38 Å or more, a Gaussian smearing of 0.1 eV and no search for lower electronic states. Each crystal's potential comes from a bulk run of its own. The plane waves fade out smoothly around 570 eV in r²SCAN, 360 eV in PBEsol, 570 eV in LAK and 360 eV in PBEsol+SOC. The conductance per area, G, is averaged over the electrons' energies at 300 K, with the atoms at rest, and is summed over 725 inequivalent k-points in r²SCAN, which the program refined. With G₁ and G₂ the perfect crystals' ballistic conductances, the specific resistance is 1/G − (1/G₁ + 1/G₂)/2, a formula that takes the arriving electrons' directions to be randomised. 1 fΩ m² is 10⁻¹⁵ Ω m².", "adhesion": "The work of adhesion parts two materials. A bare lead is left with a perfect, pure face, for which any atoms come from or go to its bulk, and a film stays on its other side. The stack has the same layers from both ends, so only its upper side was parted. Each half keeps the stack's plane lattice, and was shaken and relaxed by r²SCAN, with no search for reconstructions. The energies are single points with 24 k-points and 0.15 eV of smearing, extrapolated to none, each with a search for lower electronic states, which tries other magnetic orders in r²SCAN only. PBEsol and RPBE use r²SCAN's structures, scaled evenly to their own mean volume of the two leads."}, "checks_and_errors": {"resistance": "This method missed its lab check. On sharp joins of 27 pairs of elemental metals, the main method differed from the resistances measured in cold, mostly sputtered multilayers by a factor of 1.8 on average, with 16 too high, and several off by over threefold. A magnet counted by a quarter of the sum of its two spins' resistances. Without the 4 pairs that mix most in those samples the mean factor was 1.6. Where two pairs' measurements differ by over 75%, it ordered them rightly 83% of the time. Through a layer of h-BN it was many orders of magnitude under the one measurement, whose transferred sheet may not have been in clean contact. We found no usable measurement for a conducting liner, a residue or a compound's join. As a second code, SIESTA with TBtrans repeated 88 of our smaller junctions in PBEsol, on the same structures and by the same formula. Of those, 53 had a liner or residue, and 81 were drawn at random. It gave no result on 2 more. It hadn't finished 2 more. Our DFT code's whole resistance differed from SIESTA's by a median 1.9%, and by at most 17%.", "adhesion": "Works of adhesion missed our lab check, on 12 similar pairs, nearly all with Cu. Clean cells at 0 K differed from the measurements, most of which were made hot, by 99% of their size on average (10 too high).", "our_tests_of_these_stacks": "In 12 stacks, longer leads with refined k-points moved the resistance by under 4%, but by 9% through graphene. In eight, denser k-points moved the work by under 1%. Relaxing 4 Å more of each lead moved the work by up to 3%, and the resistance by up to 4% in six joins and by 5, 9 and 21% through three crystalline films. In 11 such stacks drawn at random, a search of twice the effort from another seed found a form over 0.01 J/m² lower once, by 0.08 J/m². The match matters more: Mo(001) | TiN(001) | Mo(001) had about three times the resistance and twice the adhesion with Mo[100] along TiN[110], atom for atom, as with their cube axes aligned, at 8:9 cells. ", "limits": "The film has no vacancies or grain boundaries, and its atoms are at rest, so it lacks a real film's own resistivity, and its resistance needn't rise with its thickness. A real liner is often amorphous, off its formula or oxidised. A small repeat has no widely spaced misfit dislocations, and fixes the crystals' orientation and strain."}, "layers_in_r²SCAN": {"lower IrSi": {"crystal": "MnP type", "axes_of_its_indices_A": [5.5, 3.3, 6.3], "surface_cells": 3, "principal_strains_in_the_plane_percent": [-1.0, -1.3], "strain_along_the_normal_percent": 1.1}, "Ru": {"crystal": "hcp", "surface_cells": 12, "principal_strains_in_the_plane_percent": [2.8, 2.1], "height_from_its_lowest_atom_to_its_highest_A": 7.18, "mean_and_largest_distance_of_an_atom_from_its_crystal's_site_A": [0.09, 0.44], "least_angle_between_its_closest_rows_and_those_of_the_crystal_below_deg": 0}, "upper IrSi": {"crystal": "MnP type", "axes_of_its_indices_A": [5.5, 3.3, 6.3], "surface_cells": 3, "principal_strains_in_the_plane_percent": [-1.0, -1.3], "strain_along_the_normal_percent": 1.1, "least_angle_between_its_closest_rows_and_those_of_the_crystal_below_deg": 0, "orientation": "the lower lead's"}, "atoms_added_to_the_lower_and_the_upper_lead's_perfect_face": [0, 0]}, "resistance": {"by_method": {"r²SCAN": {"specific_resistance_fOhm_m2": 8.0, "conductance_per_fOhm_m2": 0.08028, "perfect_crystal's_ballistic_conductance_per_fOhm_m2": 0.224, "percent_of_channels_reflected": 64.2, "program's_estimate_of_the_k_sum's_error_in_the_conductance_percent": 1.0}, "PBEsol": {"specific_resistance_fOhm_m2": 7.73, "conductance_per_fOhm_m2": 0.08279, "perfect_crystal's_ballistic_conductance_per_fOhm_m2": 0.23, "percent_of_channels_reflected": 64.0, "change_in_the_resistance_on_every_other_k_point_percent": 1.0}, "LAK": {"specific_resistance_fOhm_m2": 8.41, "conductance_per_fOhm_m2": 0.07733, "perfect_crystal's_ballistic_conductance_per_fOhm_m2": 0.221, "percent_of_channels_reflected": 65.0, "change_in_the_resistance_on_every_other_k_point_percent": 2.2}, "PBEsol+SOC": {"specific_resistance_fOhm_m2": 10.2, "conductance_per_fOhm_m2": 0.06876, "perfect_crystal's_ballistic_conductance_per_fOhm_m2": 0.228, "percent_of_channels_reflected": 69.8, "program's_estimate_of_the_k_sum's_error_in_the_conductance_percent": 1.0}}, "range_across_methods_as_percent_of_their_mean": 28.3, "what_it_adds_to_a_via_of_10_by_10_nm_in_r²SCAN_ohm": 80.0}, "adhesion": {"Ru | upper IrSi": {"work_of_adhesion_J_m2": {"r²SCAN": 3.81, "PBEsol": 4.14, "RPBE": 3.12}, "work_functions_of_the_parted_faces_in_r²SCAN_eV": {"lower half": 4.88, "upper half": 4.64}}}, "other_low_forms": [{"upper_lead's_orientation": "turned by 180° about the normal from the given form's", "r²SCAN_energy_over_the_given_form_J_m2": 0.005, "r²SCAN_specific_resistance_fOhm_m2": 10.9, "doubts": ["Some of these results are doubtful; see the notes after them."], "notes_on_the_results": {"doubts": ["In r²SCAN: a crystal's potential in the slab strays from its bulk's by over 0.15 eV somewhere, so the slab may be too short."]}}], "with_copper_for_comparison": {"Cu(111) | 4 atomic planes of Ru(0001) | Cu(111)": {"specific_resistance_fOhm_m2": {"r²SCAN": 1.09, "PBEsol": 1.11, "LAK": 1.06}, "work_of_adhesion_J_m2": {"r²SCAN": 3.29, "PBEsol": 3.53, "RPBE": 2.54}}}, "bonds_and_charges_in_r²SCAN": {"lower IrSi | Ru": {"about": "The lower IrSi's first layer here also takes in atoms from beneath its outermost ones, and the spacing counts from the mean height of them all.", "their_ranges_of_heights_A": [0.93, 0.61], "pairs_of_the_two_materials": {"Si-Ru": {"shortest_A": 2.35, "within_3.07_A": {"per_nm2": 20.1, "mean_A": 2.62}}, "Ir-Ru": {"shortest_A": 2.54, "within_3.43_A": {"per_nm2": 25.1, "mean_A": 2.86}}}, "atoms_at_the_interface": {"lower IrSi": {"Ir": {"atoms": 6, "mean_bader_charge_e": -1.49, "mean_hirshfeld_moment_muB": 0.0}, "Si": {"atoms": 6, "mean_bader_charge_e": 1.2, "mean_hirshfeld_moment_muB": 0.0}}, "Ru": {"Ru": {"atoms": 12, "mean_bader_charge_e": -0.05, "mean_hirshfeld_moment_muB": 0.0}}}}, "Ru | upper IrSi": {"about": "The upper IrSi's first layer here also takes in atoms from beneath its outermost ones, and the spacing counts from the mean height of them all.", "their_ranges_of_heights_A": [0.61, 0.93], "pairs_of_the_two_materials": {"Ru-Si": {"shortest_A": 2.35, "within_3.07_A": {"per_nm2": 20.1, "mean_A": 2.62}}, "Ru-Ir": {"shortest_A": 2.54, "within_3.43_A": {"per_nm2": 25.1, "mean_A": 2.86}}}, "atoms_at_the_interface": {"Ru": {"Ru": {"atoms": 12, "mean_bader_charge_e": -0.05, "mean_hirshfeld_moment_muB": 0.0}}, "upper IrSi": {"Ir": {"atoms": 6, "mean_bader_charge_e": -1.49, "mean_hirshfeld_moment_muB": 0.0}, "Si": {"atoms": 6, "mean_bader_charge_e": 1.2, "mean_hirshfeld_moment_muB": 0.0}}}}, "the leads' deeper relaxed planes": {"lower IrSi": {"Si": {"atoms": 12, "mean_bader_charge_e": 1.46, "mean_hirshfeld_moment_muB": 0.0}, "Ir": {"atoms": 12, "mean_bader_charge_e": -1.3, "mean_hirshfeld_moment_muB": 0.0}}, "upper IrSi": {"Si": {"atoms": 12, "mean_bader_charge_e": 1.46, "mean_hirshfeld_moment_muB": 0.0}, "Ir": {"atoms": 12, "mean_bader_charge_e": -1.3, "mean_hirshfeld_moment_muB": 0.0}}}, "net_bader_charge_e_per_nm2": {"lower IrSi": 0.3, "Ru": -0.6, "upper IrSi": 0.3}}, "notes": ["In r²SCAN, PBEsol, LAK and PBEsol+SOC: a crystal's potential in the slab strays from its bulk's by over 0.15 eV somewhere, so the slab may be too short."], "structure": {"about": "The relaxed slab. Its first 36 atoms and its next 36 are perfect crystal, which the lower and the upper lead continue.", "cell_A": [[8.2828, 0.0, 0.0], [0.0, 9.6296, 0.0], [0.0, 0.0, 47.0]], "atoms_A": [["Si", 7.005, 0.0, 11.439], ["Si", 7.005, 6.42, 11.439], ["Si", 7.005, 3.21, 11.439], ["Si", 3.446, 0.0, 10.928], ["Si", 3.446, 6.42, 10.928], ["Si", 3.446, 3.21, 10.928], ["Ir", 5.202, 8.025, 10.709], ["Ir", 5.202, 4.815, 10.709], ["Ir", 5.202, 1.605, 10.709], ["Ir", 1.041, 0.0, 10.698], ["Ir", 1.041, 6.42, 10.698], ["Ir", 1.041, 3.21, 10.698], ["Ir", 2.972, 8.025, 8.988], ["Ir", 2.972, 4.815, 8.988], ["Ir", 2.972, 1.605, 8.988], ["Ir", 7.094, 0.0, 8.977], ["Ir", 7.094, 6.42, 8.977], ["Ir", 7.094, 3.21, 8.977], ["Si", 0.567, 8.025, 8.758], ["Si", 0.567, 4.815, 8.758], ["Si", 0.567, 1.605, 8.758], ["Si", 5.291, 8.025, 8.246], ["Si", 5.291, 4.815, 8.246], ["Si", 5.291, 1.605, 8.246], ["Si", 3.386, 0.0, 7.242], ["Si", 3.386, 6.42, 7.242], ["Si", 3.386, 3.21, 7.242], ["Si", 8.109, 0.0, 6.73], ["Si", 8.109, 6.42, 6.73], ["Si", 8.109, 3.21, 6.73], ["Ir", 1.583, 8.025, 6.511], ["Ir", 1.583, 4.815, 6.511], ["Ir", 1.583, 1.605, 6.511], ["Ir", 5.705, 0.0, 6.5], ["Ir", 5.705, 6.42, 6.5], ["Ir", 5.705, 3.21, 6.5], ["Si", 1.794, 3.663, 33.719], ["Si", 1.794, 0.453, 33.719], ["Si", 1.794, 6.873, 33.719], ["Si", 5.353, 3.663, 34.231], ["Si", 5.353, 0.453, 34.231], ["Si", 5.353, 6.873, 34.231], ["Ir", 3.597, 5.268, 34.45], ["Ir", 3.597, 2.058, 34.45], ["Ir", 3.597, 8.478, 34.45], ["Ir", 7.758, 3.663, 34.461], ["Ir", 7.758, 0.453, 34.461], ["Ir", 7.758, 6.873, 34.461], ["Ir", 5.827, 5.268, 36.171], ["Ir", 5.827, 2.058, 36.171], ["Ir", 5.827, 8.478, 36.171], ["Ir", 1.705, 3.663, 36.182], ["Ir", 1.705, 0.453, 36.182], ["Ir", 1.705, 6.873, 36.182], ["Si", 8.232, 5.268, 36.401], ["Si", 8.232, 2.058, 36.401], ["Si", 8.232, 8.478, 36.401], ["Si", 3.508, 5.268, 36.912], ["Si", 3.508, 2.058, 36.912], ["Si", 3.508, 8.478, 36.912], ["Si", 5.413, 3.663, 37.917], ["Si", 5.413, 0.453, 37.917], ["Si", 5.413, 6.873, 37.917], ["Si", 0.69, 3.663, 38.428], ["Si", 0.69, 0.453, 38.428], ["Si", 0.69, 6.873, 38.428], ["Ir", 7.216, 5.268, 38.648], ["Ir", 7.216, 2.058, 38.648], ["Ir", 7.216, 8.478, 38.648], ["Ir", 3.094, 3.663, 38.659], ["Ir", 3.094, 0.453, 38.659], ["Ir", 3.094, 6.873, 38.659], ["Ir", 2.396, 8.208, 17.135], ["Ir", 2.124, 4.425, 17.286], ["Ir", 3.614, 1.697, 17.079], ["Ir", 8.199, 0.242, 17.026], ["Ir", 6.252, 6.141, 17.315], ["Ir", 6.032, 3.107, 17.226], ["Si", 0.002, 7.549, 17.447], ["Si", 8.0, 4.506, 17.331], ["Si", 1.241, 2.107, 17.656], ["Si", 4.749, 7.94, 17.266], ["Si", 4.385, 4.717, 16.725], ["Si", 5.867, 0.645, 17.234], ["Si", 2.268, 0.351, 15.613], ["Si", 2.43, 6.307, 15.751], ["Si", 2.49, 3.035, 15.444], ["Si", 7.066, 0.036, 14.967], ["Si", 7.133, 6.34, 15.105], ["Si", 7.061, 3.172, 15.105], ["Ir", 0.562, 7.917, 15.026], ["Ir", 0.601, 4.732, 14.903], ["Ir", 0.622, 1.775, 14.709], ["Ir", 4.632, 9.293, 15.306], ["Ir", 4.71, 6.35, 14.88], ["Ir", 4.725, 3.321, 14.707], ["Ir", 6.6, 8.036, 13.242], ["Ir", 6.643, 4.817, 13.153], ["Ir", 6.521, 1.569, 13.178], ["Ir", 2.47, 9.505, 13.231], ["Ir", 2.411, 6.441, 13.206], ["Ir", 2.449, 3.305, 13.085], ["Si", 4.226, 7.989, 13.024], ["Si", 4.221, 4.869, 12.942], ["Si", 4.125, 1.588, 12.989], ["Si", 0.627, 8.01, 12.476], ["Si", 0.632, 4.833, 12.431], ["Si", 0.635, 1.604, 12.387], ["Ru", 5.026, 6.215, 19.571], ["Ru", 2.331, 6.306, 19.433], ["Ru", 7.862, 6.185, 19.454], ["Ru", 6.453, 8.613, 18.988], ["Ru", 3.671, 8.609, 19.488], ["Ru", 1.016, 8.64, 19.469], ["Ru", 7.828, 1.47, 19.416], ["Ru", 5.091, 1.492, 19.443], ["Ru", 2.446, 1.373, 19.537], ["Ru", 0.915, 3.812, 19.516], ["Ru", 6.482, 3.906, 19.595], ["Ru", 3.772, 3.82, 19.372], ["Ru", 6.469, 7.081, 21.531], ["Ru", 3.691, 7.042, 21.547], ["Ru", 0.954, 7.03, 21.526], ["Ru", 7.811, 9.47, 21.471], ["Ru", 5.142, 9.449, 21.486], ["Ru", 2.325, 9.449, 21.57], ["Ru", 0.945, 2.232, 21.546], ["Ru", 6.481, 2.228, 21.544], ["Ru", 3.727, 2.267, 21.561], ["Ru", 2.327, 4.626, 21.539], ["Ru", 7.902, 4.654, 21.601], ["Ru", 5.046, 4.647, 21.572], ["Ru", 5.109, 6.253, 23.612], ["Ru", 2.331, 6.214, 23.628], ["Ru", 7.847, 6.265, 23.632], ["Ru", 6.473, 8.669, 23.62], ["Ru", 3.754, 8.648, 23.587], ["Ru", 0.898, 8.641, 23.558], ["Ru", 7.855, 1.433, 23.612], ["Ru", 5.074, 1.398, 23.598], ["Ru", 2.319, 1.437, 23.614], ["Ru", 0.989, 3.824, 23.688], ["Ru", 6.475, 3.846, 23.589], ["Ru", 3.658, 3.846, 23.673], ["Ru", 6.468, 6.989, 25.725], ["Ru", 3.774, 7.08, 25.588], ["Ru", 0.938, 7.109, 25.705], ["Ru", 7.885, 9.483, 25.643], ["Ru", 5.028, 9.474, 25.787], ["Ru", 2.318, 9.39, 25.563], ["Ru", 0.972, 2.195, 25.743], ["Ru", 6.354, 2.292, 25.622], ["Ru", 3.708, 2.172, 25.716], ["Ru", 2.348, 4.681, 26.171], ["Ru", 7.784, 4.655, 25.69], ["Ru", 5.129, 4.686, 25.671], ["Ir", 6.404, 5.085, 28.024], ["Ir", 6.676, 8.868, 27.872], ["Ir", 5.186, 1.966, 28.08], ["Ir", 0.601, 3.422, 28.133], ["Ir", 2.549, 7.152, 27.844], ["Ir", 2.769, 0.555, 27.932], ["Si", 0.516, 5.745, 27.712], ["Si", 0.8, 8.787, 27.826], ["Si", 7.558, 1.557, 27.503], ["Si", 4.051, 5.352, 27.893], ["Si", 4.415, 8.575, 28.435], ["Si", 2.932, 3.018, 27.924], ["Si", 6.532, 3.312, 29.546], ["Si", 6.37, 6.986, 29.407], ["Si", 6.31, 0.629, 29.715], ["Si", 1.733, 3.628, 30.192], ["Si", 1.667, 6.953, 30.054], ["Si", 1.739, 0.491, 30.053], ["Ir", 8.237, 5.377, 30.132], ["Ir", 8.199, 8.561, 30.256], ["Ir", 8.178, 1.888, 30.449], ["Ir", 4.167, 3.999, 29.854], ["Ir", 4.09, 6.942, 30.279], ["Ir", 4.074, 0.342, 30.452], ["Ir", 2.199, 5.256, 31.917], ["Ir", 2.156, 8.476, 32.006], ["Ir", 2.278, 2.094, 31.981], ["Ir", 6.33, 3.788, 31.928], ["Ir", 6.388, 6.851, 31.953], ["Ir", 6.35, 0.358, 32.074], ["Si", 4.574, 5.304, 32.134], ["Si", 4.579, 8.423, 32.217], ["Si", 4.674, 2.075, 32.17], ["Si", 8.172, 5.282, 32.683], ["Si", 8.167, 8.459, 32.727], ["Si", 8.164, 2.059, 32.772]]}, "run_times": ["r²SCAN relaxation of a bulk crystal, in our DFT code, 2 runs (2 to 8 atoms): 9 to 45 s each on 8 vCPUs (AMD EPYC).", "r²SCAN relaxation of the bulk crystals on their common plane lattice, in our DFT code (8 atoms): 110 s on 16 vCPUs (AMD EPYC).", "search for the stack's forms with the learned potentials PET-MAD-XS and PET-MAD, 4 runs (192 to 196 atoms): 937 to 3,437 s each on 16 vCPUs (AMD EPYC, Intel Xeon).", "r²SCAN relaxation of the stack, in our DFT code, 7 runs (192 to 198 atoms): 43 to 96 s each on one H100.", "r²SCAN single point of a strained bulk crystal, in our DFT code (8 atoms): 1,542 s on 16 vCPUs (Intel Xeon).", "r²SCAN single point, in our DFT code, 4 runs (72 to 192 atoms): 176 to 518 s each on one H100.", "r²SCAN relaxation of one of the parted halves, in our DFT code (120 atoms): 38 s on one H100.", "PBEsol relaxation of a bulk crystal, in our DFT code (8 atoms): 86 s on 16 vCPUs (Intel Xeon).", "PBEsol single point, in our DFT code, 2 runs (120 to 192 atoms): 49 to 75 s each on one H100.", "RPBE relaxation of a bulk crystal, in our DFT code (8 atoms): 26 s on 16 vCPUs (AMD EPYC).", "RPBE single point, in our DFT code, 2 runs (120 to 192 atoms): 66 to 181 s each on one H100.", "r²SCAN relaxation of one of the parted halves, in our DFT code (72 atoms): 478 s on 16 vCPUs (Intel Xeon).", "r²SCAN single point, in our DFT code, in which at least one calculation stopped for want of memory: 727 s on 16 vCPUs (AMD EPYC).", "PBEsol single point, in our DFT code (72 atoms): 658 s on 16 vCPUs (AMD EPYC).", "RPBE single point, in our DFT code (72 atoms): 901 s on 16 vCPUs (AMD EPYC).", "r²SCAN transmission in our DFT code, 3 runs (300 atoms): 179 to 1,574 s each on one H100.", "PBEsol transmission in our DFT code (300 atoms): 109 s on one H100.", "LAK transmission in our DFT code (300 atoms): 203 s on one H100.", "PBEsol+SOC transmission in our DFT code, 2 runs (300 atoms): 612 to 5,260 s each on one H100."]}